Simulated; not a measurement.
{"formula": "Sc2O3", "space_group": "Ia-3", "property": "the thermal expansion, the Grüneisen parameter, and the volume and bulk modulus when warm", "method": {"name": "quasi-harmonic phonons, starting from the crystal as relaxed in r²SCAN", "program": "The DFT code; the learned potential PET-OMAD; the learned potential PET-MAD; the learned potential PET-OMat", "settings": {"functional": "r2SCAN", "axes": false}, "run_in": "r²SCAN", "by_quantity": ["bulk modulus: r²SCAN, Reuss's bound at 300 K", "Grüneisen parameter, linear thermal expansion: r²SCAN, quasi-harmonic to first order, at 300 K", "heat capacity: r²SCAN, quasi-harmonic to first order, at constant pressure, with the electrons' part, if any, at 300 K", "mean linear thermal expansion: r²SCAN, quasi-harmonic to first order"], "in_general": "Phonons at a few wavevectors are calculated with the crystal pulled and pushed, after relaxing it in the chosen functional. Grüneisen's relation gives the expansion, at the volume of 0 K. Further anharmonicity and magnetic disorder are left out. For 50 simple crystals at 300 K, PBEsol and r²SCAN were typically 5–10% off measurement, and one time in ten a quarter off (Adachi, 2009; Corruccini and Gniewek, 1961; others). The DFT code gives the forces and stresses. Our own scripts take the compliance and the phonons by finite differences, and sum over the modes. Learned potentials, on structures that they relaxed, usually guide the choice of wavevectors and swelling.", "caveats": ["Learned potentials only chose its wavevectors and screened its stability.", "This first-order formula was chosen here over the full quasi-harmonic one because it matched measured expansions better, and this crystal may have been among those compared."]}, "caution": "Some of these results are doubtful; see the notes after them.", "structure": {"cell": {"a": 9.836}, "sites": [["Sc", "8a", 0, 0, 0], ["Sc", "24d", 0.2859, 0, 0.25], ["O", "48e", 0.0955, 0.1415, 0.6311]], "relaxed_in": "r²SCAN", "starting_structure": "a measured one from the Crystallography Open Database"}, "values": {"mean_linear_thermal_expansion_at_300_K_by_r²SCAN_in_10⁻⁶/K": 7.0, "mean_linear_thermal_expansion_from_300_to_1000_K_by_r²SCAN_in_10⁻⁶/K": 8.5, "mean_Grüneisen_parameter_at_300_K_by_r²SCAN": 1.42, "thermal_pressure_coefficient_at_300_K_by_r²SCAN_in_MPa/K": 3.73, "Reuss_bulk_modulus_at_300_K_by_r²SCAN_in_GPa": "175.5 (and 182.3 at 0 K without vibrations)", "heat_capacity_at_constant_pressure_at_300_K_by_r²SCAN_in_J/(K·mol_of_atoms)": 19.1, "volume_at_300_K_with_vibrations_by_r²SCAN_in_Å³_per_atom": "12.02 (and 11.89 without them)", "mean_linear_thermal_expansion_at_300_K_in_the_full_quasi-harmonic_approximation_by_r²SCAN_in_10⁻⁶/K": 7.2, "share_of_the_positive_part_of_the_expansion_at_300_K_that_modes_with_a_negative_Grüneisen_parameter_cancel_by_r²SCAN_in_%": 1}, "notes_on_the_results": {"notes": ["Thermal expansion, quasi-harmonic to first order, in the DFT code with r²SCAN. The phonons are frozen waves at one special wavevector, in a supercell of 80 atoms, with the crystal pulled and pushed by up to 0.8%. The wavevectors were chosen by the learned potentials PET-OMAD and PET-MAD, which give 7.5 and 7.5 × 10⁻⁶/K for the mean coefficient, on structures that the potentials relaxed and DFT didn't. In our tests on smaller cells such a set typically missed a denser one's mean coefficient by 1%, and one time in ten by 4%.", "At 300 K the mean linear coefficient is 7.0 × 10⁻⁶/K. The mean coefficient is 1.7 at 100 K, 5.2 at 200 K, 7.9 at 400 K, 8.4 at 500 K, 8.8 at 700 K, 9.0 at 1000 K and 9.2 at 1300 K, and averages 8.5 from 300 to 1000 K. The modes and the stiffness are kept as at 0 K, so a real crystal's coefficient usually rises further when hot.", "At 300 K the coefficient is the mean Grüneisen parameter, 1.42, times the heat capacity, 2.62 J/(K cm³), over three times the bulk modulus, 177.4 GPa by Reuss's bound, all at the volume that zero-point motion gives at 0 K. The first two multiply to the thermal pressure coefficient, by which the pressure rises at fixed volume: 3.73 MPa/K. The full quasi-harmonic approximation, which lets the crystal soften as it swells and here, as a simplification, takes each frequency as a straight line in the strain, gives 7.2 × 10⁻⁶/K, and in insulators tends to overshoot.", "The lowest third of the modes, at 222 cm⁻¹ on average and with 73% of their kinetic energy on Sc, have a Grüneisen parameter of 1.19, and add 2.3 × 10⁻⁶/K to the mean coefficient. For the middle third (363 cm⁻¹, 65% on O) those are 1.73 and 2.9, and for the highest (539 cm⁻¹, 88% on O) 1.37 and 1.8. In our test, a finer set of wavevectors typically moved such a parameter by under 0.1, but by up to 0.4, and a frequency by up to 6%. Modes with a negative Grüneisen parameter cancel under 1% of what the rest adds.", "Zero-point motion changes the static crystal's volume by +0.76%, and warming to 300 K by a further +0.31%, which makes 12.02 Å³ per atom. That takes the bulk modulus from the static crystal's 182.3 GPa to 175.5. The heat capacity at 300 K is 18.9 J/(K·mol of atoms) at constant volume, and 19.1 at constant pressure.", "The calculated modes' frequencies follow, in cm⁻¹ at the volume of 0 K, with each one's Grüneisen parameter under an even pressure in brackets. At H: 2 × 137 (0.36), 3 × 143 (0.46), 157 (1.35), 161 (0.81), 3 × 166 (−0.26), 2 × 166 (1.24), 3 × 169 (1.05), 2 × 198 (0.89), 3 × 200 (0.73), 3 × 240 (1.87), 246 (1.84), 3 × 260 (1.72), 3 × 265 (1.42), 3 × 274 (1.04), 291 (1.28), 3 × 309 (2.27), 2 × 318 (2.51), 3 × 320 (2.48), 326 (1.66), 3 × 329 (1.42), 3 × 330 (1.55), 3 × 344 (2.10), 2 × 349 (2.09), 3 × 351 (0.98), 2 × 354 (2.13), 3 × 357 (2.19), 362 (2.15), 3 × 372 (1.96), 2 × 376 (1.51), 3 × 384 (1.80), 2 × 386 (1.19), 396 (2.52), 2 × 405 (1.15), 415 (0.97), 3 × 417 (1.59), 3 × 424 (1.68), 3 × 434 (1.43), 3 × 450 (1.65), 454 (1.75), 2 × 478 (1.70), 3 × 499 (0.71), 510 (0.73), 3 × 515 (1.52), 2 × 521 (1.67), 3 × 523 (1.58), 3 × 561 (0.99), 608 (1.29), 3 × 609 (1.30), 3 × 619 (1.32), 3 × 666 (1.11), 3 × 691 (1.27).", "In DFT the crystal is stable at the wavevectors that were calculated, near the volume that zero-point motion gives it, and hasn't been tested elsewhere. It is stable throughout the zone in the learned potentials PET-OMAD, PET-MAD and PET-OMat, on structures that the potentials relaxed and DFT didn't. Left out are defects, melting and other changes of phase, and any anharmonicity beyond the modes' shift with strain."], "on_the_method": {"caveats": ["The wavevectors were chosen by the learned potentials PET-OMAD and PET-MAD, which give 7.5 and 7.5 × 10⁻⁶/K for the mean coefficient, on structures that the potentials relaxed and DFT didn't. In our tests on smaller cells such a set typically missed a denser one's mean coefficient by 1%, and one time in ten by 4%.", "For the middle third (363 cm⁻¹, 65% on O) those are 1.73 and 2.9, and for the highest (539 cm⁻¹, 88% on O) 1.37 and 1.8. In our test, a finer set of wavevectors typically moved such a parameter by under 0.1, but by up to 0.4, and a frequency by up to 6%."]}}, "run_times": {"this_calculation": ["The learned potential PET-OMAD, relaxation, and quasi-harmonic phonons in supercells (40-atom unit cell): 2.3 min on 16 vCPUs (AMD EPYC).", "The learned potential PET-MAD, relaxation, and quasi-harmonic phonons in supercells (40-atom unit cell): 3.3 min on 16 vCPUs (AMD EPYC).", "The learned potential PET-OMat, relaxation, and quasi-harmonic phonons in supercells (40-atom unit cell): 1.8 min on 16 vCPUs (Intel Xeon).", "r²SCAN single point, 14 runs (40 atoms, 4×4×4 k-mesh): 12 to 18 s each on 4 vCPUs (AMD EPYC), summing to 3.5 min.", "r²SCAN single point, 12 runs (80 atoms, 16 k-points): 35 to 67 s each on 16 vCPUs, summing to 8.9 min.", "Together these used 4.6 vCPU-hours."]}}